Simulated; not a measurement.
{"formula": "YSn3", "space_group": "Pm-3m", "property": "Bader charges", "method": {"name": "r²SCAN, with Bader's analysis of the density", "program": "our DFT code", "known_error": "In our tests on over 100 crystals, our DFT code's and VASP's mean charges of an element differed by 0.01 e in the median, and by about 0.3 e at most, in perchlorates, where our DFT code's match a calculation with all the electrons."}, "notes": ["A Bader charge is not an oxidation state: in a salt it's usually smaller, and in an alloy it also counts how the atoms share the space.", "Our own script averages the atoms' charges, and gives any maximum of the density on a bond between two like atoms of a non-metal or metalloid to those atoms.", "Electrons between the atoms, as in an electride, count as an atom's unless the density has a maximum there.", "The values leave out spin–orbit coupling.", "The remaining notes are on the crystal's structure and ground state.", "The measured crystal that matches it was made under high pressure, and may be only metastable at normal pressure.", "A real form can lie above another if it is made at high pressure or temperature. DFT can also misrank two forms, as r²SCAN puts rutile above anatase, and hcp Co above bcc.", "r²SCAN puts grey tin, the reference for Sn, about 0.1 eV per atom too far below white tin, the metal (against the real difference in Mehl et al., arXiv:2010.07168). So a metal's formation energy can be about 0.1 eV too high for each Sn atom, as our fit to measured intermetallics also finds, with a wide scatter. That changes its energy above the hull only where elemental Sn is a competing phase."], "caution": "The crystal's structure or ground state is in some doubt; see the notes after the results.", "structure": {"cell": {"a": 4.696}, "sites": [["Y", "1a", 0, 0, 0], ["Sn", "3c", 0, 0.5, 0.5]], "relaxed_in": "r²SCAN", "starting_structure": "a measured one from the Crystallography Open Database"}, "values": {"mean_charges_e": {"Y": 1.57, "Sn": -0.52}, "mean_basin_volumes_Å3": {"Y": 17.1, "Sn": 28.8}}, "ground_state": {"method": "r²SCAN", "program": "our DFT code", "energy_above_hull_meV_per_atom": 82, "magnetic_order": "none"}, "notes_on_the_results": {"notes": ["The remaining notes are on the crystal's structure and ground state.", "Another structure of this formula, one built by analogy with a form of YGe₃, in space group Cmcm, lies 77 meV per atom below the crystal."]}, "run_times": {"this_property": ["Our DFT code, r²SCAN single point with Bader charges (4 atoms, 2,048 k-points): 9 s on 4 vCPUs (AMD EPYC)."]}}